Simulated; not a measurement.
{"formula": "SiS2", "space_group": "P2_1/c", "property": "Raman spectrum", "method": {"name": "harmonic modes at Γ, from force constants by displacements in r²SCAN+rVV10, and Born charges and Raman tensors by perturbation theory in r²SCAN, with Placzek's formula for a powder's areas at 532 nm and 300 K, off resonance", "program": "The DFT code, with our own scripts for the modes, their symmetries and their areas", "known_error": "In our tests on 40 insulators, half of 110 measured Raman lines were met within 1.4%, and nine in ten within 7%; the line of largest area was the one that is measured strongest in 8 of 10 crystals (whose spectra we took from memory), and no efficiency was set against a measured one."}, "notes": ["Strongest means of largest area. Widths aren't calculated, and a narrow line may stand taller.", "Only a few kinds of bond are examined in naming a mode's motion, so it may also stretch others.", "The remaining notes are on the crystal's structure and ground state.", "The gap in r²SCAN+rVV10 is typically 20 to 30% too narrow, by our tests."], "structure": {"cell": {"a": 6.192, "b": 7.814, "c": 5.843, "beta": 103.78}, "sites": [["Si", "4e", 0.1223, 0.1352, 0.1171], ["S", "4e", 0.2286, 0.6065, 0.5115], ["S", "4e", 0.2521, 0.1412, 0.4903]], "relaxed_in": "r²SCAN+rVV10", "starting_structure": "a calculated one from the Materials Project"}, "values": {"lines_allowed_by_symmetry": 18, "strongest_line_cm-1": 407, "strongest_line_percent_of_area": 38, "strongest_line_efficiency_1e-9_per_cm_per_sr": 620, "total_efficiency_1e-9_per_cm_per_sr": 1600, "lines": [{"frequency_cm-1": 83, "symmetry": "Ag", "area_percent_of_strongest": 21, "kinetic_energy_and_motion": "S 78%, Si 22%"}, {"frequency_cm-1": 99, "symmetry": "Bg", "area_percent_of_strongest": 15, "kinetic_energy_and_motion": "S 99%"}, {"frequency_cm-1": 121, "symmetry": "Ag", "area_percent_of_strongest": 25, "kinetic_energy_and_motion": "S 93%"}, {"frequency_cm-1": 148, "symmetry": "Bg", "area_percent_of_strongest": 4, "kinetic_energy_and_motion": "S 75%, Si 25%"}, {"frequency_cm-1": 148, "symmetry": "Ag", "area_percent_of_strongest": 33, "kinetic_energy_and_motion": "S 69%, Si 31%"}, {"frequency_cm-1": 183, "symmetry": "Bg", "area_percent_of_strongest": 4, "kinetic_energy_and_motion": "S 88%"}, {"frequency_cm-1": 205, "symmetry": "Ag", "area_percent_of_strongest": 23, "kinetic_energy_and_motion": "S 74%, Si 26%"}, {"frequency_cm-1": 233, "symmetry": "Bg", "area_percent_of_strongest": 5, "kinetic_energy_and_motion": "S 65%, Si 35%"}, {"frequency_cm-1": 258, "symmetry": "Ag", "area_percent_of_strongest": 11, "kinetic_energy_and_motion": "S 68%, Si 32%"}, {"frequency_cm-1": 304, "symmetry": "Bg", "area_percent_of_strongest": 6, "kinetic_energy_and_motion": "S 67%, Si 33%"}, {"frequency_cm-1": 407, "symmetry": "Ag", "area_percent_of_strongest": 100, "kinetic_energy_and_motion": "S 95%"}, {"frequency_cm-1": 424, "symmetry": "Bg", "area_percent_of_strongest": "<1", "kinetic_energy_and_motion": "S 96%"}, {"frequency_cm-1": 435, "symmetry": "Ag", "area_percent_of_strongest": 7, "kinetic_energy_and_motion": "Si 54%, S 46%; stretches Si–S"}, {"frequency_cm-1": 439, "symmetry": "Bg", "area_percent_of_strongest": "<1", "kinetic_energy_and_motion": "Si 55%, S 45%; stretches Si–S"}, {"frequency_cm-1": 480, "symmetry": "Ag", "area_percent_of_strongest": 1, "kinetic_energy_and_motion": "Si 52%, S 48%; stretches Si–S"}, {"frequency_cm-1": 536, "symmetry": "Bg", "area_percent_of_strongest": 1, "kinetic_energy_and_motion": "Si 69%, S 31%; stretches Si–S"}, {"frequency_cm-1": 588, "symmetry": "Bg", "area_percent_of_strongest": "<1", "kinetic_energy_and_motion": "Si 66%, S 34%; stretches Si–S"}, {"frequency_cm-1": 590, "symmetry": "Ag", "area_percent_of_strongest": 6, "kinetic_energy_and_motion": "Si 70%, S 30%; stretches Si–S"}], "optical_modes_by_where_symmetry_allows_them": {"Raman": "9Ag + 9Bg", "infrared": "8Au + 7Bu"}, "mean_electronic_permittivity": 4.36}, "ground_state": {"method": "r²SCAN+rVV10", "program": "dft", "energy_above_hull_meV_per_atom": 0, "magnetic_order": "none"}, "notes_on_the_results": {"notes": ["In the vibration at 407 cm⁻¹, with the largest move of an atom taken as 0.1 Å, the first-order changes of length include +0.05 to +0.06 Å for Si–S (2.13 to 2.14 Å long).", "A separate calculation of its harmonic spectrum, by frozen waves, found no imaginary mode at its own wavevectors."]}, "run_times": {"this_property": ["r²SCAN+rVV10 finite-difference Γ-point phonons with their ground state (12 atoms, 36 k-points): 42 s on 16 vCPUs (Intel Xeon).", "r²SCAN DFPT permittivity and Born charges with their ground state (12 atoms, 36 k-points, further k-points of its own for the field's response): 23 s on 4 vCPUs (AMD EPYC 9R45).", "r²SCAN DFPT Raman tensors and χ⁽²⁾ with their ground state (12 atoms, 18 k-points, 100-point k-mesh for the density and further k-points of its own for the field's response): 70 s on 16 vCPUs (AMD EPYC).", "Together these used 31 vCPU-minutes."]}}